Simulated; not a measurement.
{"formula": "Sr2PtP", "space_group": "P2_1/m", "property": "relaxed structure and formation energy", "method": {"name": "r²SCAN+rVV10", "program": "our DFT code"}, "notes": ["A learned potential took the relaxation's first steps, and DFT finished it. No distortion of lower symmetry was looked for, except any that an order of spins or orbitals brings, so the crystal may be unstable against one.", "The values with spin–orbit coupling rest on a further run, with no atom moved. All the others leave it out. In our tests on six compounds, our DFT code and VASP differed by 0.01 eV per atom on average in the coupling's effect on the formation energy.", "The hull is built from a list of measured and predicted phases of these elements, in the same method. Most of those were relaxed by a learned potential and then loosely by DFT, which in a few left the potential's cell as it was.", "In our tests the cohesive energies of 22 transition metals missed by 0.4 eV per atom on average, and a compound carries its elements' errors in proportion.", "The states at the Fermi level are averaged over about 0.1 eV.", "A label such as Sr1 counts that element's sites, in the structure's order.", "The formation energy is relative to fcc Sr (ferromagnetic in r²SCAN+rVV10, unlike the real metal; the moments lower that metal by about 8 meV per Sr atom), fcc Pt and black P (measured enthalpies usually start from red P or else from white P, which lies higher).", "Our list of phases has no other structure of this formula, so none was compared."], "structure": {"cell": {"a": 5.773, "b": 4.39, "c": 8.513, "beta": 105.45}, "sites": [["Sr", "2e", 0.208, 0.25, 0.4153], ["Sr", "2e", 0.7231, 0.25, 0.9384], ["Pt", "2e", 0.1898, 0.25, 0.7696], ["P", "2e", 0.6654, 0.25, 0.2851]], "relaxed_in": "r²SCAN+rVV10", "before_relaxation": {"source": "a calculated one from the Alexandria database", "space_group": "P2_1/m", "cell": {"a": 5.827, "b": 4.428, "c": 8.612, "beta": 105.07}, "sites": [["Sr", "2e", 0.2089, 0.25, 0.4155], ["Sr", "2e", 0.723, 0.25, 0.9386], ["Pt", "2e", 0.1886, 0.25, 0.7693], ["P", "2e", 0.6696, 0.25, 0.285]]}}, "values": {"formation_energy_eV_per_atom": -1.028, "energy_above_hull_meV_per_atom": 114, "cohesive_energy_eV_per_atom": 4.42, "band_gap_eV": 0.0, "states_at_fermi_level_per_eV_per_atom": 0.5, "unenhanced_sommerfeld_coefficient_mJ_per_K2_per_mol_of_atoms": 1.19, "density_g_per_cm3": 6.41, "volume_Å3_per_atom": 26.0, "magnetic_order": "none", "formation_energy_with_spin_orbit_eV_per_atom": -1.009, "band_gap_with_spin_orbit_eV": 0.0, "states_at_fermi_level_with_spin_orbit_per_eV_per_atom": 0.51, "dimensions_of_bonding": 3, "is_polar": false, "nearest_neighbours_Å": {"Pt–P": 2.44, "Sr–P": 3.03, "Sr–Pt": 3.03}, "neighbours": {"Sr1": "4 P (1 at 3.03, 1 at 3.12 and 2 at 3.30 Å), 3 Pt (1 at 3.05 and 2 at 3.26 Å) and 4 Sr (2 at 3.81 and 2 at 3.83 Å)", "Sr2": "4 Pt (1 at 3.03, 2 at 3.25 and 1 at 3.37 Å), 3 P (1 at 3.06 and 2 at 3.35 Å) and 6 Sr (2 at 3.74, 2 at 3.79 and 2 at 3.83 Å)", "Pt": "2 P at 2.44 Å (128° apart) and 7 Sr at 3.03 to 3.37 Å", "P": "2 Pt at 2.44 Å (128° apart) and 7 Sr at 3.03 to 3.35 Å"}, "lowest_mixture_of_other_formulas": [{"formula": "Sr3P2", "space_group": "I-42d", "share_of_atoms": 0.625, "formation_energy_eV_per_atom": -1.271, "structure_is_from": "the Materials Project"}, {"formula": "SrPt2", "space_group": "Fd-3m", "share_of_atoms": 0.375, "formation_energy_eV_per_atom": -0.928, "structure_is_from": "the Materials Project"}], "energy_above_that_mixture_meV_per_atom": 114}, "notes_on_the_results": {"notes": ["Through its 4 P, Sr1 shares edges with 5 Sr, and corners with 14 Sr (Sr–P–Sr 73 to 149°). Through its 3 P, Sr2 shares edges with 3 Sr, and corners with 12 Sr (Sr–P–Sr 73 to 149°). That count leaves out Pt.", "No lower state came from starting with parallel or opposed spins."], "on_the_method": {"known_error": "On compounds with a large volume per atom in our tests, it missed measured formation enthalpies by 0.06 eV per atom and volumes by 1.7% on average. Its competing phases and elements may have used any of our builds. Put on one zero, their energies agreed within 0.13 meV per atom in nine of ten, but about one magnetic run in fifty ended in another state."}}, "run_times": {"relaxation_and_ground_state": ["The learned potential PET-MAD, first guess at the structure, which DFT may not use (8 atoms): 16 s on 4 vCPUs (AMD EPYC).", "Our DFT code, r²SCAN+rVV10 single point, 2 runs (8 atoms): 9 s (168 k-points, light settings) and 17 s (50 k-points, spin-polarised) on 4 vCPUs.", "Our DFT code, r²SCAN+rVV10 single point, 8 runs: from 4 s (8 atoms, 168 k-points, spin-polarised, light settings) to 18 s (16 atoms, 84 k-points, spin-polarised, light settings) on 16 vCPUs, summing to 80 s.", "Our DFT code, r²SCAN+rVV10 relaxation (8 atoms, 200 k-points, 7 steps): 10 s on 16 vCPUs (AMD EPYC).", "Our DFT code, r²SCAN+rVV10 single point with band energies (8 atoms, 240 k-points, bands at 280 k-points): 11 s on 16 vCPUs (AMD EPYC).", "Our DFT code, r²SCAN+rVV10 single point with density of states (8 atoms, 96 k-points, 768-point k-mesh for the density of states): 12 s on 16 vCPUs (AMD EPYC).", "Our DFT code, r²SCAN+rVV10+SOC single point with density of states (8 atoms, 96 k-points, 768-point k-mesh for the density of states): 41 s on 16 vCPUs (AMD EPYC).", "Together these used 44 vCPU-minutes."]}}